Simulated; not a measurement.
{"formula": "Hf3Mn8Ga", "space_group": "P3m1", "property": "Bader charges", "method": {"name": "r²SCAN, with Bader's analysis of the density", "program": "our DFT code", "known_error": "In our tests on over 100 crystals, our DFT code's and VASP's mean charges of an element differed by 0.01 e in the median, and by about 0.3 e at most, in perchlorates, where our DFT code's match a calculation with all the electrons."}, "notes": ["Sites are numbered by element in the order of the structure's list, and are given only where an element's atoms differ by 0.05 e or more.", "A Bader charge is not an oxidation state: in a salt it's usually smaller, and in an alloy it also counts how the atoms share the space.", "Our own script averages the atoms' charges, and gives any maximum of the density on a bond between two like atoms of a non-metal or metalloid to those atoms.", "Electrons between the atoms, as in an electride, count as an atom's unless the density has a maximum there.", "The values leave out spin–orbit coupling.", "The remaining notes are on the crystal's structure and ground state.", "A non-collinear magnetic order, of which none was calculated, may be lower.", "r²SCAN can give a metal moments that are too large, or that the real one lacks, and can choose the wrong order.", "r²SCAN's large moments on Mn made several metals' volumes over 5% too large in our tests."], "caution": "The crystal's structure or ground state is in some doubt; see the notes after the results.", "structure": {"cell": {"a": 5.107, "c": 8.118}, "sites": [["Hf", "1a", 0, 0, 0], ["Hf", "1a", 0, 0, 0.3651], ["Hf", "1b", "1/3", "2/3", 0.516], ["Mn", "1c", "2/3", "1/3", 0.4342], ["Mn", "1c", "2/3", "1/3", 0.9355], ["Mn", "3d", 0.4953, 0.5047, 0.1864], ["Mn", "3d", 0.8381, 0.1619, 0.688], ["Ga", "1b", "1/3", "2/3", 0.8793]], "relaxed_in": "r²SCAN", "starting_structure": "a calculated one, made by putting other elements into a structure from the Materials Project or the Crystallography Open Database and relaxing it with the learned potential PET-OMat"}, "values": {"mean_charges_e": {"Hf": 1.21, "Mn": -0.41, "Ga": -0.35}, "charges_of_unlike_sites_e": {"Mn1": -0.5, "Mn2": -0.27, "Mn3": -0.45, "Mn4": -0.38}, "mean_basin_volumes_Å3": {"Hf": 15.3, "Mn": 15.0, "Ga": 17.6}}, "ground_state": {"method": "r²SCAN", "program": "our DFT code", "energy_above_hull_meV_per_atom": 60, "magnetic_order": "antiferromagnetic"}, "notes_on_the_results": {"notes": ["The remaining notes are on the crystal's structure and ground state.", "In its magnetic order, a distortion strains the crystal by up to 1.5% and shifts atoms by up to 0.07 Å, which is averaged out in the structure that is given."]}, "run_times": {"this_property": ["Our DFT code, r²SCAN single point with Bader charges (24 atoms, 240 k-points, spin-polarised): 3.5 min on 16 vCPUs (AMD EPYC)."]}}